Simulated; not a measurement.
{"formula": "K3CrO4", "space_group": "Fmm2", "property": "effective masses", "method": {"name": "r²SCAN+U without spin–orbit coupling or phonons, as the bare bands' conductivity masses, averaged over each edge's carriers at 300 K", "program": "The DFT code and BoltzTraP2 26.3.1"}, "notes": ["A carrier's mass is the harmonic mean over directions.", "The distance to the next band is the least at one k-point, among the states within 0.1 eV of the edge.", "The moments are held in their order, which a real crystal may have lost at 300 K. Another order, even of nearly the same energy, can halve or double a heavy mass.", "These masses can depend strongly on the U, and with the same U two codes differed by a quarter in one of our tests. Real carriers in such a crystal may hop as small polarons, which are left out.", "The remaining notes are on the crystal's structure and ground state.", "r²SCAN+U can choose the wrong magnetic order, or give one to a crystal that really has none."], "caution": "Some of these results are doubtful; see the notes after them.", "structure": {"cell": {"a": 8.024, "b": 10.095, "c": 6.81}, "sites": [["K", "4a", 0, 0, 0], ["K", "8b", 0.25, 0.25, 0.156], ["Cr", "4a", 0, 0, 0.4997], ["O", "8c", 0, 0.1479, 0.3751], ["O", "8d", 0.1714, 0, 0.6464]], "relaxed_in": "r²SCAN+U (U = 1 eV on Cr)", "starting_structure": "a calculated one from the Materials Project"}, "values": {"electron_mass_mₑ": 12, "electron_masses_by_direction_mₑ": {"along b": 7.6, "along c": 10, "along a": 42}, "electron_density_of_states_mass_mₑ": 7.3, "effective_density_of_conduction_states_at_300_K_per_cm3": 4.9e+20, "distance_to_the_next_conduction_band_of_its_spin_eV": 0.85, "hole_mass_mₑ": 13, "hole_masses_by_direction_mₑ": {"along b": 9.2, "along a": 13, "along c": 20}, "hole_density_of_states_mass_mₑ": 11, "effective_density_of_valence_states_at_300_K_per_cm3": 9.1e+20, "distance_to_the_next_valence_band_of_its_spin_eV": 2.29}, "ground_state": {"method": "r²SCAN+U", "program": "dft", "energy_above_hull_meV_per_atom": 43, "magnetic_order": "antiferromagnetic", "kind_of_order_is_decided_in_this_method": false}, "notes_on_the_results": {"notes": ["The gap of these bands, 0.71 eV, is well under HSE06's, 2.51, but HSE06 can overstate the gaps of such compounds, so either may be the nearer.", "The magnetic cell is twice as large as the crystal's primitive cell. That folds the bands, so the next band can be the same one, brought from another wavevector.", "The remaining notes are on the crystal's structure and ground state.", "The crystal's relaxation began in space group I-42m with 8 atoms in the primitive cell, and didn't keep that symmetry.", "The crystal lies 43 meV per atom above another structure of this formula, one from Alexandria in space group Pnma.", "The magnetic order is undecided, since the lowest states are too close to rank with confidence.", "The pattern of the opposed spins is in doubt, since the order that was lowest in rougher runs seems to lack a change of structure by which the ground state gained. The gap depends on the order: in r²SCAN+U and on the same k-points, another state, with a net moment of 1.0 μB per formula unit, has a gap that is 0.24 eV narrower.", "In our tests on oxides of tetravalent or pentavalent Cr, so narrow a gap in r²SCAN with a U was typically a quarter of HSE06's. So it may be several times too narrow, though the only one that we could set against measurement was too wide."], "on_the_method": {"known_error": "We have no test on magnets or on bands as narrow as its electrons' and holes', whose masses depend strongly on the functional and the U, and whose real carriers often hop as small polarons."}}, "run_times": {"this_property": ["r²SCAN+U single point with band energies, 4 runs (16 atoms, 144 k-points, spin-polarised): from 22 s (bands at 42 k-points) to 67 s (bands at 320 k-points) on 16 vCPUs (AMD EPYC), summing to 3.2 min.", "BoltzTraP2, band interpolation and Boltzmann transport (16 atoms, 4 bands, 147 irreducible k-points): 3 s on 4 vCPUs (AMD EPYC).", "Together these used 52 vCPU-minutes."]}}